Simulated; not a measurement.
{"formula": "Na2PtC2", "space_group": "P-3m1", "property": "effective masses", "method": {"name": "r²SCAN without spin–orbit coupling or phonons, as the bare bands' conductivity masses, averaged over each edge's carriers at 300 K", "program": "The DFT code and BoltzTraP2 26.3.1", "known_error": "In our tests against HSE06 with spin–orbit coupling, r²SCAN's mean masses were 8% off for the electrons of 12 semiconductors and 13% off for the holes of nine, which were mostly too light."}, "notes": ["A carrier's mass is the harmonic mean over directions.", "The distance to the next band is the least at one k-point, among the states within 0.1 eV of the edge.", "Spin–orbit coupling on its heavy atoms can change the masses markedly.", "Spin–orbit coupling splits a degenerate valence top, and can make the holes' density-of-states mass lighter.", "The remaining notes are on the crystal's structure and ground state.", "The ground state's two gaps alone don't show whether spin–orbit coupling has inverted the bands.", "In an intermetallic compound, boride, carbide or silicide of a transition metal, the gap in r²SCAN can be too wide as well as too narrow.", "With spin–orbit coupling a gap in r²SCAN is usually too narrow, unless the bands are inverted, so it needn't be nearer the real one than the gap without."], "structure": {"cell": {"a": 4.484, "c": 5.189}, "sites": [["Na", "2d", "1/3", "2/3", 0.272], ["Pt", "1a", 0, 0, 0], ["C", "2c", 0, 0, 0.3781]], "relaxed_in": "r²SCAN", "starting_structure": "a calculated one from the Materials Project"}, "values": {"electron_mass_mₑ": 0.17, "electron_masses_by_direction_mₑ": {"in the ab plane": 0.36, "along c": 0.081}, "electron_density_of_states_mass_mₑ": 0.48, "effective_density_of_conduction_states_at_300_K_per_cm3": 8.3e+18, "conduction_bottom_at": "L", "distance_to_the_next_conduction_band_eV": 2.01, "hole_mass_mₑ": 0.53, "hole_masses_by_direction_mₑ": {"in the ab plane": 9.3, "along c": 0.18}, "hole_density_of_states_mass_mₑ": 3.8, "effective_density_of_valence_states_at_300_K_per_cm3": 1.9e+20, "valence_top_at": "A", "distance_to_the_next_valence_band_eV": 0.0}, "ground_state": {"method": "r²SCAN", "program": "dft", "energy_above_hull_meV_per_atom": 0, "magnetic_order": "none"}, "notes_on_the_results": {"notes": ["Two bands meet at the valence top."]}, "run_times": {"this_property": ["r²SCAN single point with band energies, 5 runs (5 atoms, 288 k-points): from 6 s (bands at 81 k-points) to 14 s (bands at 217 k-points) on 4 vCPUs (AMD EPYC), summing to 47 s.", "BoltzTraP2, band interpolation and Boltzmann transport (5 atoms, 3 bands, 519 irreducible k-points): 9 s on 4 vCPUs (AMD EPYC).", "Together these used 3.7 vCPU-minutes."]}}